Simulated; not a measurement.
{"formula": "Zn2GeSiP4", "space_group": "I-4", "property": "point defect", "of": {"defect": "Al on Zn's site", "site": ["Zn", "2a", 0, 0, 0]}, "method": {"name": "r²SCAN supercell at one k-point, searched from several starting structures in PBEsol, corrected for its size, and set against HSE06's band edges", "program": "VASP 6.6.1, with our DFT code for the band edges and the permittivity, and pydefect 0.10.1 for the correction"}, "notes": ["Only the nearest neighbours are listed, so longer bonds may be left out.", "The remaining notes are on the crystal's structure and ground state.", "The gap in r²SCAN is typically 20 to 30% too narrow, by our tests."], "caution": "Some of these results are doubtful; see the notes after them.", "values": {"host_band_gap_eV": 1.89, "stable_charges": [1, 0], "transition_levels": [{"charges": "+1/0", "above_valence_band_eV": 1.83, "below_conduction_band_eV": 0.05, "kind": "shallow donor"}], "formation_energy_with_fermi_level_at_valence_band_top_eV": {"+1": -0.77, "0": 1.07}, "formation_energy_with_fermi_level_in_mid_gap_eV": 0.17, "growth_for_these_energies": {"favours_the_defect": "most", "chemical_potentials_from_elements_at_0_K_eV": {"Al": -1.44, "Zn": -1.06}, "in_equilibrium_with": ["solid ZnGeP₂ from the Materials Project", "solid AlP from the Materials Project", "solid GeP from the Materials Project"]}}, "structure": {"cell": {"a": 5.413, "c": 10.595}, "sites": [["Zn", "2a", 0, 0, 0], ["Zn", "2c", 0, 0.5, 0.25], ["Ge", "2b", 0, 0, 0.5], ["Si", "2d", 0, 0.5, 0.75], ["P", "8g", 0.2395, 0.2563, 0.6277]], "relaxed_in": "r²SCAN", "starting_structure": "a calculated one from the Open Quantum Materials Database"}, "ground_state": {"method": "r²SCAN", "program": "our DFT code", "energy_above_hull_meV_per_atom": 0, "magnetic_order": "none"}, "notes_on_the_results": {"notes": ["Charges from +1 to −1 were calculated, in a supercell of 48 atoms whose images lie 10.1 Å apart. There, at one mean-value k-point, away from Γ, VASP relaxed ten defect structures with PBEsol, and then, with r²SCAN, the best at each charge that the defect held. A relaxation stops, often at its first step in the second functional, once it is predicted to gain under 4 meV more in the first or 8 meV in the second, and that gain is counted. One that runs out of steps may have up to 50 meV left. The size correction (after Kumagai and Oba) uses a static permittivity of 11.7 to 11.9 by axis. Of two sites it is on the one that is lowest at a charge of +1, by 0.02 eV in PBEsol. Its other charges were started only there, and on another site its levels may differ.", "Aligned by the mean electrostatic potential, HSE06's valence-band top lies 0.30 eV below r²SCAN's, and its conduction-band bottom 0.17 eV above r²SCAN's, whose gap is 1.41 eV with the supercell's settings. Unless it is said below, a deep level stays put while those edges move, so its depth changes by that edge's shift.", "The level (+1/0) is shallow: no deeper state of its electron was found by a search that began in PBEsol, and a hydrogen-like model with a calculated band mass of 0.54 free-electron masses binds it by roughly 0.053 eV.", "At a charge of +1, it has 4 P at 2.37 Å, where Zn had 4 P at 2.36 Å.", "At a charge of −1 the extra electrons spread widely from each of the search's usual starting structures that settled in PBEsol, whose conduction band lies too low. So three distorted starting structures were relaxed again at a k-point where that band lies 0.19 eV higher. None gave a settled structure with those electrons localised in the gap. A DX centre isn't ruled out.", "With the Fermi level less than 0.77 eV above the valence-band top its energy is below zero, so it would form until it had pushed the Fermi level back."], "on_the_method": {"known_error": "Twenty donors' levels were 0.15 eV from measured ones on average, but the seven deeper than 0.1 eV were 0.4 off and the worst 1.4; formation energies were 0.5 eV off for Schottky and Frenkel pairs, nearly all in halides, and a like calculation of neutral oxygen vacancies was 0.8 eV off."}}, "run_times": {"this_property": ["Our DFT code, r²SCAN single point (8 atoms, 75 k-points): 7 s on 4 vCPUs (AMD EPYC).", "Our DFT code, HSE06 single point with band energies, 2 runs (8 atoms, 5×5×5 k-mesh): 62 s (bands at 1 k-point) and 91 s (bands at 3 k-points) on 16 vCPUs (AMD EPYC).", "Our DFT code, r²SCAN single point with band energies (8 atoms, 128 k-points, bands at 4 k-points): 10 s on 4 vCPUs (AMD EPYC).", "Our DFT code, r²SCAN DFPT Γ-point phonons, permittivity and Born charges with their ground state (8 atoms, 5×5×5 k-mesh, further k-points of its own for the field's response): 27 s on 16 vCPUs (AMD EPYC).", "pydefect, finite-size charge corrections, 9 runs: 2 to 3 s each on 4 vCPUs (Intel Xeon), summing to 20 s.", "Its runs, timed or not, include those on the perfect crystal, and any on an element, but not those behind its hull of competing phases."]}}